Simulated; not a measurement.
{"film": "amorphous In–Ga–Zn oxide (In:Ga:Zn = 2:2:1)", "defect": "one added H", "method": "Plane-wave PAW DFT in VASP 6.6.1, with the potentials In_d, Ga_d_GW, Zn, O and H, at 450 eV, in a periodic amorphous cell of about 72 metal atoms, made self-consistent at the one k-point (¼, ¼, ¼). Each run begins with a rough one in PBEsol, which in a charged cell gives a BRMIX warning, as it starts from neutral atoms. Every run is a single point at a structure that r²SCAN relaxed in our DFT code, in a cell that a learned potential had quenched. A defect's structure is a minimum from a search about one site. It needn't be the lowest there, nor its charge the stable one. The cell has one defect for about 100 O, and a uniform background cancels any charge. Its O are matched to the perfect film's by the least movement, which also names any vacant site, and a distance from the defect is from the nearest of that site and its H. r²SCAN and LAK are meta-GGAs, and HSE06 is a screened hybrid. A quadrupole coupling, as NMR sees it, is C_Q = eQV_zz/h, where V_zz is the largest principal value in size of the electric field gradient at the nucleus, with the atoms at rest and no spin. η is that tensor's asymmetry, from 0 to 1, and near 1 the sign of C_Q means little. Q is 2.85783 for ²H, −25.58 for ¹⁷O, 772 for ¹¹⁵In, 107 for ⁷¹Ga and 122 for ⁶⁷Zn, in mb (Pyykkö, Mol. Phys. 116, 1328, 2018), the last good to 8%. The cores are frozen, so their polarisation is left out. The atoms described are any H, any hydroxyl's O, the nearest metal to any H on metal and, where electrons are trapped, the nearby metal or pair of metals whose spheres gain most s electrons in r²SCAN. Beside an H, those must also match the metals that hold the electrons in our DFT code. If that leaves no O or no metal, the most changed one is added, which is that within 4 Å whose 1s level the defect moves most, up or down. In, Ga and Zn count as bonded to O within 2.65, 2.35 and 2.5 Å, and to H within 2.45, 2.2 and 2.25, and H to O within 1.3.", "film's_making": "The film is modelled by 8 cubic, periodic and stoichiometric cells of 168 atoms, with no surface and no hydrogen of their own. A learned potential cooled each from a melt, at 10 K/ps from 1,900 to 700 K, at no pressure. r²SCAN relaxed the cells to zero pressure, though a cube keeps a shear stress of about 1 GPa, and aged them: it put a vacancy (neutral, and +2) or a proton at each O, or a hydride beside each metal atom, relaxed, undid that and relaxed again, and kept any form that was over 0.04 eV lower with no O–O or metal–metal bond. A wider search can still find lower ones. A sputtered or ALD film isn't made so, and its structure may differ.", "known_errors": "Against PySCF's r²SCAN with all electrons in 11 small molecules, the gradients at In, Ga and Zn were on average 10 to 12% too small with the usual potentials, and 2 to 4% with semicore ones, which free the next s and p shells. With either they were about 4% too small at O, and 3% too large at H. In four cells of amorphous InGaZnO₄, semicore potentials raised In's by 10%, Ga's by 9% and Zn's by 4%. No value here is corrected for that. In five defects' cells with the usual potentials, a cutoff of 600 eV or four k-points moved an element's in r²SCAN by under 1% on average. No larger cell was tried, and no second code has repeated a film.", "lab_check": "Against seven measured couplings of Zn, Ga and O in crystalline oxides and hydroxides, r²SCAN's median miss was 20%, which misses our bar of 15%, LAK's 20% and HSE06's 18%. r²SCAN's were 20 to 26% too small at three Ga, 43% at the one Zn, and up to 17% too large at three O. With semicore potentials, which we tried afterwards, its median miss was 18%. We found none at In or H, or in a film.", "series": "Quadrupole couplings: added H atoms in amorphous In–Ga–Zn oxide (In:Ga:Zn = 2:2:1)", "cell": {"name": "cell 7, site 162", "atoms_with_no_defect": "In28 Ga28 Zn14 O98", "side_Å": 12.85, "film's_density_g/cm³": 5.88}, "charge": "−1", "hydrogen_is": "H on metal", "atoms_within_4_Å_of_the_defect_or_described_below,_by_their_numbers_in_this_cell,_xyz_in_Å": "H 168: 0.00 0.00 0.00; Ga 52: -1.54 0.42 -0.46; Zn 65: 0.49 -1.28 -1.18; O 86: -1.45 -1.68 -0.73; O 166: -0.72 2.09 -0.88; O 91: 1.43 0.34 -2.01; O 95: -1.95 0.65 1.45; O 159: 0.65 -0.92 2.50; Zn 57: -1.30 -1.12 2.14; O 80: 1.73 -2.23 -0.05; O 75: 0.80 2.11 1.85; Ga 46: 0.92 2.11 -1.91; Ga 49: 2.15 -1.54 1.55; Zn 64: 3.03 -0.01 -0.93; Ga 53: -0.94 2.00 2.28; O 103: 3.20 -0.11 1.06; O 162: -2.90 0.30 -1.76; O 161: -1.22 -3.11 1.84; Ga 51: -2.61 -1.61 -2.27; O 130: 1.89 3.29 -0.73; Ga 38: 1.03 0.35 3.74; O 140: 1.02 -2.82 -2.59; O 71: -1.28 -0.96 -3.62", "about_this_form": ["This form came from a search for H on metal, which usually isn't the lowest at this charge: in r²SCAN a hydroxyl beside a metal–metal bond is often lower."], "nuclei": [{"nucleus": "²H of atom 168", "is": "an H on metal", "neighbours_(and_how_many_O_each_metal_has)": "Ga at 1.66 Å (4 O), Zn at 1.81 Å (4 O); nearest O at 2.34 and 2.38 Å", "C_Q_MHz": {"r²SCAN": 0.046, "LAK": 0.049, "HSE06": 0.048}, "η": {"r²SCAN": 0.59, "LAK": 0.57, "HSE06": 0.61}}, {"nucleus": "¹⁷O of atom 75", "is": "the most changed O within 4 Å", "neighbours_(and_how_many_O_each_metal_has)": "Ga at 1.80 Å (4 O), Ga at 1.80 Å (4 O)", "from_the_defect_Å": 2.92, "in_the_perfect_film": "Ga at 1.85 Å (4 O), Ga at 1.86 Å (4 O), Ga at 1.99 Å (4 O)", "moved_from_there_Å": 0.08, "in_the_perfect_film_in_r²SCAN": {"C_Q_MHz": 5.71, "η": 0.43}, "C_Q_MHz": {"r²SCAN": 5.31, "LAK": 4.97, "HSE06": 5.5}, "η": {"r²SCAN": 0.95, "LAK": 0.95, "HSE06": 0.96}}, {"nucleus": "⁷¹Ga of atom 52", "is": "the nearest metal to an H on metal", "neighbours": "O at 1.88, 1.90, 1.97 and 2.12 Å; H at 1.66 Å; nearest metal Zn at 2.74 Å", "from_the_defect_Å": 1.66, "in_the_perfect_film": "O at 1.83, 1.86, 1.91 and 1.92 Å; nearest metal Ga at 2.83 Å", "moved_from_there_Å": 0.38, "in_the_perfect_film_in_r²SCAN": {"C_Q_MHz": 25.6, "η": 0.53}, "C_Q_MHz": {"r²SCAN": -22.7, "LAK": -23.1, "HSE06": -23.7}, "η": {"r²SCAN": 0.85, "LAK": 0.83, "HSE06": 0.83}}], "other_atoms_within_4_Å": {"columns": "the atom (and its neighbours), its distance from the defect in Å, C_Q in MHz in the perfect film in r²SCAN, the same here in r²SCAN, LAK and HSE06, and η here in r²SCAN", "rows": ["Zn 65 (4 O and 1 H, was 4 O) 1.81 16.2 10.7 10.8 10.8 0.33", "O 86 (InGa2Zn) 2.34 -2.36 -2.09 -1.94 -2.21 0.06", "O 166 (Ga3) 2.38 4.74 4.60 4.29 4.77 0.11", "O 91 (GaZn2) 2.49 4.63 4.30 4.08 4.44 0.58", "O 95 (Ga2Zn2) 2.52 -3.18 -2.88 -2.83 -2.98 0.72", "O 159 (Ga2Zn) 2.74 5.09 4.88 4.62 5.04 0.37", "Zn 57 (4 O) 2.75 13.0 -15.9 -16.3 -16.4 0.94", "O 80 (InGaZn) 2.83 4.77 4.67 4.33 4.88 0.89", "Ga 46 (5 O) 3.00 -13.3 14.3 14.4 14.7 0.94", "Ga 49 (4 O) 3.06 -17.8 -18.4 -18.4 -19.2 0.97", "Zn 64 (4 O) 3.17 -19.8 -19.2 -19.6 -20.1 0.73", "Ga 53 (4 O) 3.17 13.6 -14.8 -14.8 -15.6 0.60", "O 103 (GaZn2) 3.37 3.38 3.36 3.08 3.51 0.31", "O 162 (InGa2) 3.40 -5.05 -5.71 -5.42 -5.93 0.89", "O 161 (InGaZn2) 3.81 4.71 4.56 4.30 4.74 0.48", "Ga 51 (6 O) 3.81 -5.1 -5.6 -5.9 -5.8 0.43", "O 130 (InGa2) 3.87 5.92 5.87 5.46 6.12 0.15", "Ga 38 (4 O) 3.90 30.6 30.3 30.7 31.4 0.73", "O 140 (In2GaZn) 3.96 1.21 1.40 1.30 1.59 0.71", "O 71 (In2Ga2) 3.96 -2.37 -2.33 -2.24 -2.39 0.63"]}, "run_times": ["r²SCAN ground state, with core levels and field gradients, in VASP, 2 runs (168 to 169 atoms): 573 to 848 s each on 16 vCPUs (AMD EPYC, Intel Xeon).", "LAK ground state, with core levels and field gradients, in VASP (169 atoms): 1,040 s on 16 vCPUs (AMD EPYC).", "HSE06 ground state, with core levels and field gradients, in VASP (169 atoms): 5,743 s on 16 vCPUs (Intel Xeon)."]}